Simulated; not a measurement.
{"formula": "Ga2O3", "space_group": "C2/m", "property": "point defect", "of": {"defect": "interstitial Mn"}, "method": {"name": "DD-RSH-CAM supercell at one k-point, with the atoms relaxed from where r²SCAN left them after a search in PBEsol, and corrected for its size", "program": "VASP 6.6.1, with our DFT code for the band gap and the permittivities, and pydefect 0.10.1 for the correction", "known_error": "Only four levels of V to Ni in semiconductors were checked, which were 0.5 eV from measured ones on average and up to 1.2; those tests had no relaxation in the hybrid. This method failed a later check on impurities of many sorts, though it would have passed without the cases in Ge. It missed 6 of 24 measured levels, and we allowed at most a fifth. With each missed one put at a band edge, it was off by 19% of the gap on average, and a guess of mid-gap by 28%. That leaves out 82 more, which it hadn't settled or hadn't been run for. Of the 17 in hosts other than Ge it missed 3, and was off by 14%, against that guess's 25%."}, "notes": ["Charges from +7 to +1 were calculated, in a supercell of 80 atoms whose images lie 9.5 Å apart. There, at one mean-value k-point, away from Γ, VASP relaxed 76 defect structures with PBEsol, and then, with r²SCAN, the best at each charge that the defect held. A relaxation stops, often at its first step in the second functional, once it is predicted to gain under 4 meV more in the first or 8 meV in the second, and that gain is counted. One that runs out of steps may have up to 50 meV left. The size correction (after Kumagai and Oba) uses a static permittivity of 10.0 to 12.4 by axis.", "VASP then relaxed the perfect cell and eight of the defect's structures in DD-RSH-CAM, on the same lattice. The perfect cell's atoms moved by up to 0.05 Å, which gained 0.13 eV, and the defect's structures were given the same moves beforehand. The valence-band top is the perfect cell's highest level, moved by r²SCAN's step from its k-point to the true top. The gap of 5.73 eV is DD-RSH-CAM's by our DFT code on r²SCAN's structure, plus the 0.06 eV by which relaxing widened it at the cell's k-point. DD-RSH-CAM's share of exact exchange falls from 100% at short range to 26% at long range, which is the inverse of the crystal's electronic permittivity, and is half way between at 0.3 Å.", "Only its likeliest places were calculated, so a lower one may have been missed. Only the nearest neighbours are listed, so longer bonds may be left out.", "The remaining notes are on the crystal's structure and ground state.", "The gap in r²SCAN is typically 20 to 30% too narrow, by our tests."], "caution": "Some of these results are doubtful; see the notes after them.", "values": {"stable_charges": null, "transition_levels": null}, "structure": {"cell": {"a": 12.255, "b": 3.039, "c": 5.808, "beta": 103.81}, "sites": [["Ga", "4i", 0.0905, 0, 0.2948], ["Ga", "4i", 0.3413, 0, 0.1855], ["O", "4i", 0.1642, 0, 0.6092], ["O", "4i", 0.1733, 0, 0.0635], ["O", "4i", 0.4963, 0, 0.7562]], "relaxed_in": "r²SCAN", "starting_structure": "a measured one from the Crystallography Open Database"}, "ground_state": {"method": "r²SCAN", "program": "our DFT code", "energy_above_hull_meV_per_atom": 0, "magnetic_order": "none"}, "notes_on_the_results": {"notes": ["The defect's levels aren't settled, since at a charge of +2 a run didn't finish or didn't settle. The study goes on without counting those runs of the defect, so none of the numbers below is settled.", "As the Fermi level rises through the gap, the defect's charge goes from +7 to +6, then +4, then +3, then +1, then 0. (+7/+6) lies 0.13 eV above the valence-band top and 5.60 eV below the conduction-band bottom. (+6/+4) lies 0.64 eV above the valence-band top and 5.09 eV below the conduction-band bottom. It takes more than one electron at once, but there the charge +5 lies 0.06 eV higher, so near that a negative U isn't shown. (+4/+3) lies 1.13 eV above the valence-band top and 4.60 eV below the conduction-band bottom. (+3/+1) isn't settled: at a charge of +2, a state that holds its electron may be missing. Whatever that state's energy, the charges +3 and +1 cross 3.83 eV above the valence-band top and 1.90 eV below the conduction-band bottom. The charge of +1 may not be stable at all, since the state at a charge of +2 may lie lower. (+1/0) isn't settled: at a charge of 0, a further electron may well be held like the one before it, but this method can't show by how much. It isn't known whether the defect can turn negative.", "Counting from the valence-band top, the study from r²SCAN's energies, in HSE06's gap of 4.2 eV, has (+4/+3) at 1.56 eV; (+3/+1) unsettled at 2.82 eV; (+1/0) not settled. That puts (+4/+3) 2.62 eV below HSE06's conduction-band bottom.", "At a charge of +3, with four unpaired electrons and 95% of the atoms' spin on one Mn, it has 6 O at 1.85 to 2.18 Å, and one Ga atom has moved 1.6 Å away from it. At a charge of +4, with three unpaired electrons and 90% of the atoms' spin on one Mn, it has 6 O at 1.82 to 2.01 Å, and one Ga atom has moved 1.6 Å away from it. At a charge of +1, with four unpaired electrons and 88% of the atoms' spin on one Mn, it has 4 O at 1.96 to 2.14 Å and 1 Ga at 2.39 Å, and one Ga atom has moved 0.8 Å away from it. At a charge of +6, with one unpaired electron and 60% of the atoms' spin on one Mn, it has 6 O at 1.87 to 1.91 Å, and 2 Ga atoms have moved 1.4 Å away from it. At a charge of +7, with two unpaired electrons and 52% of the atoms' spin on one Mn, it has 6 O at 1.88 to 1.91 Å, and 2 Ga atoms have moved 1.4 Å away from it.", "In DD-RSH-CAM some of the charge is in a band at a charge of +2, so that state is left out.", "The defect's own relaxation in DD-RSH-CAM gained 2.50 eV at +7, 1.54 eV at +6, 0.38 eV at +5, 0.16 eV at +4, 0.16 eV at +3 and 0.13 eV at +1.", "At a charge of +4 the defect can capture an electron from the conduction-band bottom, which frees 4.60 eV. Its luminescence isn't settled, since its levels aren't, so these numbers are only for information. The atoms then move, by 3.0 amu^½ Å in mass-weighted distance, and give 1.35 eV to phonons, so the emission peaks at 3.25 eV. Of that relaxation, 0.28 eV is the correction for the cell's size, mostly for the ions' polarisation beyond it. The motion and its forces are only those within the cell. By the forces that set off that motion, the phonons' mean energy is 81 meV, and so the Huang–Rhys factor is 17. That makes the band 0.78 eV wide at half its height in the cold, and 0.81 eV at 300 K. The two states' parabolas cross 2.0 eV up, which is the classical barrier to capture without light. Any error in DD-RSH-CAM's gap passes into these energies.", "At a charge of +2 at least one starting structure didn't settle, or rearranged the whole cell, and is left out. Where Mn has a partly filled d or f shell, its levels are less sure, since its starting structures and spins come from semilocal functionals, and a hybrid too can misplace such a shell. At a charge of +7 and +6 the host's own atoms have taken moments in the hybrid, which the runs without spin lack. That can make it far too stable, so these levels and energies can't be trusted. That near the valence-band top, and at so high a charge, (+7/+6) may not lie in the gap at all, given the error of the correction for the cell's size. At a charge of +7 the correction for the cell's size is 8.0 eV. It takes the charge as a point, and hasn't been tested here at so high a charge, so what rests on that state is less sure than usual.", "These further numbers aren't settled. A state at a charge of +2 isn't counted, since some of the charge is in a band. If it is counted, then by DD-RSH-CAM's own states, at +7, +6, +5, +4, +3, +2 and +1, (+3/+2) lies 0.74 eV inside the conduction band. The energy of so spread an electron depends on the cell. At its one k-point, the perfect crystal's lowest empty level lies 0.94 eV above the conduction-band bottom, and the electron gains up to 0.50 eV by exchange with itself.", "No functional gave this defect settled charges or levels, so there are none to compare.", "Across a series of dopants between the atoms in this crystal, r²SCAN, HSE06 and DD-RSH-CAM mostly agree on the trend of the levels that all three give as values. Among 9 dopants, 30 pairs of those levels have the same charges and lie at least 5% of the gap apart in some functional, and all three put 28 of these pairs in the same order. That leaves out any level that one of them doesn't settle, on which they may agree less. On whether a dopant can turn positive, negative, both or neither anywhere in the gap, they agree for 9 of the 9 whose stable charges all three give."]}, "run_times": {"this_property": ["Our DFT code, r²SCAN DFPT permittivity and Born charges with their ground state (10 atoms, 96 k-points, further k-points of its own for the field's response): 20 s on 4 vCPUs (AMD EPYC 9R45).", "Our DFT code, RPA@r²SCAN dielectric matrix at one q-point with its ground state (10 atoms, 6 k-points, 943 empty bands, 150 eV screening cutoff): 6 s on 16 vCPUs (AMD EPYC).", "Our DFT code, DD-RSH-CAM single point (10 atoms, 72 k-points): 25 s on 16 vCPUs (AMD EPYC).", "Our DFT code, DD-RSH-CAM's screened stand-in single point with band energies (10 atoms, 72 k-points, bands at 5 k-points): 52 s on 16 vCPUs (AMD EPYC).", "Our DFT code, r²SCAN single point (10 atoms, 96 k-points): 14 s on 4 vCPUs (Intel Xeon).", "Our DFT code, HSE06 single point with band energies (10 atoms, 72 k-points, bands at 5 k-points): 32 s on 16 vCPUs (Intel Xeon).", "Our DFT code, r²SCAN single point with band energies (10 atoms, 200 k-points, bands at 4 k-points): 5 s on 4 vCPUs (Intel Xeon).", "Our DFT code, r²SCAN DFPT Γ-point phonons, permittivity and Born charges with their ground state (10 atoms, 96 k-points, further k-points of its own for the field's response): 20 s on 16 vCPUs (Intel Xeon).", "pydefect, finite-size charge corrections, 93 runs: 2 to 4 s each on 4 vCPUs, summing to 3.7 min.", "Its runs, timed or not, include those on the perfect crystal, and the semilocal search for the defect's structures."]}}